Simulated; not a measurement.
{"formula": "PtSi", "space_group": "Pnma", "property": "relaxed structure and ground state", "method": {"name": "BEEF-vdW", "program": "VASP 6.6.1", "in_general": "The crystal is relaxed with density functional theory in VASP, a plane-wave PAW code, using BEEF-vdW, a nonlocal van der Waals functional that was trained on molecules, solids and surfaces, with spin. DFT starts from a learned potential's guess (PET-MAD or PET-OMat) where that lies near the starting structure, and from the starting structure too where the guess goes far. A few collinear magnetic orders are tried wherever a moment survives, and the relaxation keeps the starting symmetry unless such an order lowers it. All this is at 0 K, for perfectly ordered crystals, without zero-point energy, spin–orbit coupling or a Hubbard U. VASP gives the energies, forces and stresses, and our own optimiser moves the atoms and the cell, with the stress corrected for the finite cutoff."}, "values": {"volume_Å3_per_atom": 15.51, "density_g_per_cm3": 11.94, "formation_energy_eV_per_atom": -0.592, "band_gap_eV": 0.0, "magnetic_order": "none"}, "structure": {"cell": {"a": 5.693, "b": 3.616, "c": 6.029}, "sites": [["Pt", "4c", 0.0061, 0.25, 0.1942], ["Si", "4c", 0.3224, 0.25, 0.9192]], "relaxed_in": "BEEF-vdW", "starting_structure": "a measured one from the Crystallography Open Database", "before_relaxation": {"space_group": "Pnma", "cell": {"a": 5.577, "b": 3.587, "c": 5.916}, "sites": [["Pt", "4c", 0.0044, 0.25, 0.1922], ["Si", "4c", 0.323, 0.25, 0.917]]}}, "measured": ["Measured at an unlisted temperature: a = 5.577 Å, b = 3.587 Å and c = 5.916 Å (Graeber et al., Acta Crystallographica B 29, 1991, 1973; COD 2106969). The relaxed volume is 4.9% larger. In the measured cell, the relaxed fractional coordinates put every atom within 0.02 Å of its measured place."], "notes_on_the_results": {"notes": ["Relaxed PtSi: space group Pnma, 8 atoms in the primitive cell, 15.51 Å³ per atom, 11.94 g/cm³", "Neighbours: Pt has 6 Si at 2.45 to 2.69 Å and 4 Pt (2 at 2.92 and 2 at 2.96 Å). Si has 6 Pt at 2.45 to 2.69 Å and 2 Si at 2.88 Å.", "Formation energy: −0.592 eV per atom, from fcc Pt (space group Fm-3m, ferromagnetic in BEEF-vdW, unlike the real metal) and Si (space group Fd-3m).", "Magnetism: no moments. No lower state came from starting with parallel spins.", "Band gap (BEEF-vdW): none, so it is a metal. Its electrons could fill whole bands, but these overlap the next by at least 1.61 eV. The density of states at the Fermi level, averaged over about 0.1 eV, is 0.25 per eV per atom."]}, "run_times": {"this_calculation": ["VASP, BEEF-vdW single point, 4 runs (8 atoms): from 39 s (54 k-points, spin-polarised, light settings) to 2.0 min (180 k-points, spin-polarised, light settings) on 16 vCPUs (AMD EPYC), summing to 5.1 min.", "The learned potential PET-OMat, finite-difference Hessian to precondition DFT's relaxation, 2 runs (8 atoms): 9 to 10 s each on 4 vCPUs (AMD EPYC).", "VASP, BEEF-vdW relaxation, 2 runs (8 atoms): 3.2 min (160 k-points, 5 steps) and 5.7 min (400 k-points, 4 steps) on 16 vCPUs.", "VASP, BEEF-vdW single point with band energies (8 atoms, 350 k-points, bands at 190 k-points): 2.9 min on 16 vCPUs (Intel Xeon).", "Together these used 4.5 vCPU-hours."]}}